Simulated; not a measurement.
{"formula": "Sc6FeGe2", "space_group": "P-62m", "property": "plasma frequency and Fermi velocity", "method": {"name": "r²SCAN", "program": "The DFT code and BoltzTraP2 26.3.1", "known_error": "In our tests on 28 metals, its plasma frequencies missed the measured ones by 13% in the median and were mostly too high, most of all in the magnets Fe and FeSn, at 1.7 and 2.6 times the measured."}, "notes": ["BoltzTraP2 interpolated the bands from 108 irreducible k-points. The sums over the Fermi surface are at 300 K, without spin–orbit coupling. The plasma frequency is Drude's, unscreened. All electrons are taken to have one mean free path λ, which isn't calculated. Correlations that make electrons heavier are left out.", "These are the figures of the magnetic order that is given, and can change much with that order.", "The remaining notes are on the crystal's structure and ground state.", "r²SCAN puts the magnetic metals Cr, Fe and Co too low in energy beside many of their compounds, so one that has been made can seem unstable, most of all where that element is among its competing phases.", "r²SCAN can give a metal moments that are too large, or that the real one lacks, and can choose the wrong order."], "values": {"plasma_frequency_eV": 1.52, "rms_fermi_velocity_1e5_m_per_s": 2.21, "resistivity_times_mean_free_path_1e-16_ohm_m2": 51.7, "lowest_plasma_frequency_eV": 1.09, "highest_plasma_frequency_eV": 2.12, "resistivity_times_mean_free_path_along_best_axis_1e-16_ohm_m2": 29.9, "resistivity_times_mean_free_path_along_worst_axis_1e-16_ohm_m2": 81.1, "spin_polarisation_of_current_percent": 0}, "structure": {"cell": {"a": 7.29, "c": 3.98}, "sites": [["Sc", "3f", 0.4121, 0, 0], ["Sc", "3g", 0.755, 0, 0.5], ["Fe", "1a", 0, 0, 0], ["Ge", "2d", "1/3", "2/3", 0.5]], "relaxed_in": "r²SCAN", "starting_structure": "a calculated one from the Alexandria database"}, "ground_state": {"method": "r²SCAN", "program": "dft", "energy_above_hull_meV_per_atom": 39, "magnetic_order": "ferrimagnetic"}, "notes_on_the_results": {"notes": ["The plasma frequency is 1.09 eV in the ab plane and 2.12 along c, with a root mean square of 1.52.", "The resistivity times λ is 81.1 × 10⁻¹⁶ Ω m² in the ab plane and 29.9 along c, with a harmonic mean of 51.7.", "The mean plasma frequency is 1.07 eV for the majority spin and 1.07 eV for the minority spin, which add in squares. In these sums the two spins have 0.29 and 0.07 states per eV and atom, with root-mean-square velocities of 1.75 and 3.45 × 10⁵ m/s. With one relaxation time, the current's spin polarisation is 0%."]}, "run_times": {"this_property": ["r²SCAN single point with band energies, 3 runs (9 atoms, 637 k-points, spin-polarised): from 24 s (bands at 56 k-points) to 41 s (bands at 320 k-points) on 16 vCPUs, summing to 90 s.", "BoltzTraP2, band interpolation and Boltzmann transport, 2 runs (9 atoms, 11 bands): 6 s (56 irreducible k-points) and 6 s (108 irreducible k-points) on 4 vCPUs (AMD EPYC).", "Together these used 25 vCPU-minutes."]}}